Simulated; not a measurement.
{"material": "Sb(0001) on Ti-ended Ti₃SiC₂(0001) (312 MAX structure)", "family": "metal films on conducting carbides and nitrides", "design": {"metal": "Sb(0001)", "substrate": "Ti3SiC2(0001):Ti"}, "interface": "Sb(0001) on Ti-ended Ti₃SiC₂(0001) (312 MAX structure)", "metal_structure": "α-arsenic", "model": "A clean film on a clean face, at 0 K. It is strained to a common cell with at least six of its atoms to a layer, and never to a smaller one or a multiple of that, even where the two lattices match, so it usually meets the face at many different sites. The work of adhesion is the work to part them, or twice the metal's surface energy if that is less. The contact angle follows from it by the Young–Dupré equation.", "method": "r²SCAN+rVV10 with PAW at 450 eV, in the DFT code. The learned potential PET-MAD searched for the face's reconstruction and the film's placing, and DFT relaxed the lowest that it found, with the ceramic's lower half held and the film's outer layers rigid. There is no dipole correction. Each material's crystal and surface energy, and an insulator's band edges, were calculated once beforehand, and aren't among this design's timed runs.", "check_against_measurements": {"summary": "The work of adhesion was compared with published wetting, mostly read at second hand (Samsonov 1980, Xiao 1996, Nicholas 1998, Frage 2002, and others). Nearly all is of liquid drops, whose works were divided by 0.78, the median ratio of the liquids' measured tensions to the calculated surface energies. Only six pairs on these crystals were scored, too few for a verdict. Changes between Ag, Cu, Co and Ni on TiN were 0.89 J/m² off, against 1.68 for predicting none. The one change of substrate was 2.7 J/m² off, against a single doubtful angle for Co on ZrN, so the least change is supported only for a change of metal. On TiN and TiC, Ag, Cu, Co and Sn came out 0.5 to 1.2 J/m² too high. Pairs that reacted in the laboratory or were disputed were left out, though some are allowed here, such as Co on TiC. The angle was not scored, and the height is unchecked. Those six are all on the rock salt structure. Two that were found later, Cu on Mo₂C and Ag on Ti₂SnC, were missed by 0.1 and 0.2 J/m². The second was calculated to wet fully, so its value is just twice silver's surface energy. The other structures are unchecked, as are films of Sb, Bi and compounds.", "properties": {"work of adhesion": {"bar": "missed, with an error in a change of 1.30 J/m² where at most 0.45 was allowed, on 4 independent changes where 8 were needed", "least_change_taken_as_resolved": "1.5 J/m²"}}}, "warnings": ["This face's ending names its highest atoms, or an ionic crystal's highest cation, which needn't make up its whole outer plane."], "caution": "Some of these results are doubtful; see the notes after them.", "work_of_adhesion_J_per_m2": 0.6, "work_to_part_J_per_m2": 2.1, "work_to_part_before_sides_relax_J_per_m2": 2.23, "work_to_part_by_PET_MAD_J_per_m2": 1.98, "given_back_as_sides_relax_J_per_m2": {"film": 0.1, "ceramic": 0.03}, "contact_angle_degrees": 0, "metal_surface_energy_J_per_m2": 0.3, "ceramic_surface_energy_mean_of_both_faces_J_per_m2": 3.21, "first_layer_above_highest_ceramic_atom_angstrom": 2.35, "first_layer_to_nearest_ceramic_atom": {"Sb–Ti": {"least_angstrom": 2.65, "mean_angstrom": 2.74, "film_atoms": 7, "film_atoms_near_the_least": 7, "near_means_within_angstrom": 0.35}, "Sb–C": {"least_angstrom": 3.48, "mean_angstrom": 3.68, "film_atoms": 7, "film_atoms_near_the_least": 6, "near_means_within_angstrom": 0.35}, "Sb–Si": {"least_angstrom": 9.13, "mean_angstrom": 9.26, "film_atoms": 7, "film_atoms_near_the_least": 7, "near_means_within_angstrom": 0.35}}, "in_the_top_angstrom_of_a_cell_of_the_bare_face": "1 Ti", "area_angstrom2": 105.5, "film_principal_strains": [-0.036, -0.036], "angle_as_laid_between_film_shortest_in_plane_bond_and_face_shortest_repeat_degrees": 5.2, "k_mesh": [3, 3, 1], "crystals": ["Ti₃SiC₂ is indexed in P63/mmc, with a = 3.062 Å, c = 17.650 Å, as DFT relaxed it. It started from the Crystallography Open Database's entry 9009647, which PET-MAD relaxed first.", "Sb is indexed in R-3m, with a = 4.328 Å, c = 11.344 Å, as DFT relaxed it. It started from the Crystallography Open Database's entry 9009655, which PET-MAD relaxed first."], "structure_relaxed_by_PET_MAD": {"cell_angstrom": [[7.654, 7.954, 0.0], [-10.715, 2.651, 0.0], [0.0, 0.0, 38.462]], "elements": ["Ti", "Ti", "Ti", "Ti", "Ti", "Ti", "Ti", "Ti", "Ti", "Ti", "Ti", "Ti", "Ti", "C", "C", "C", "C", "C", "C", "C", "C", "C", "C", "C", "C", "C", "Ti", "Ti", "Ti", "Ti", "Ti", "Ti", "Ti", "Ti", "Ti", "Ti", "Ti", "Ti", "Ti", "C", "C", "C", "C", "C", "C", "C", "C", "C", "C", "C", "C", "C", "Ti", "Ti", "Ti", "Ti", "Ti", "Ti", "Ti", "Ti", "Ti", "Ti", "Ti", "Ti", "Ti", "Si", "Si", "Si", "Si", "Si", "Si", "Si", "Si", "Si", "Si", "Si", "Si", "Si", "Ti", "Ti", "Ti", "Ti", "Ti", "Ti", "Ti", "Ti", "Ti", "Ti", "Ti", "Ti", "Ti", "C", "C", "C", "C", "C", "C", "C", "C", "C", "C", "C", "C", "C", "Ti", "Ti", "Ti", "Ti", "Ti", "Ti", "Ti", "Ti", "Ti", "Ti", "Ti", "Ti", "Ti", "C", "C", "C", "C", "C", "C", "C", "C", "C", "C", "C", "C", "C", "Ti", "Ti", "Ti", "Ti", "Ti", "Ti", "Ti", "Ti", "Ti", "Ti", "Ti", "Ti", "Ti", "Si", "Si", "Si", "Si", "Si", "Si", "Si", "Si", "Si", "Si", "Si", "Si", "Si", "Sb", "Sb", "Sb", "Sb", "Sb", "Sb", "Sb", "Sb", "Sb", "Sb", "Sb", "Sb", "Sb", "Sb", "Sb", "Sb", "Sb", "Sb", "Sb", "Sb", "Sb", "Sb", "Sb", "Sb", "Sb", "Sb", "Sb", "Sb", "Sb", "Sb", "Sb", "Sb", "Sb", "Sb", "Sb", "Sb", "Sb", "Sb", "Sb", "Sb", "Sb", "Sb"], "positions_angstrom": [[3.051, 3.547, 21.283], [-4.597, 6.196, 21.206], [-1.54, 6.185, 21.156], [1.53, 6.173, 21.239], [-9.2, 3.541, 21.349], [-6.116, 3.539, 21.294], [-3.066, 3.526, 21.142], [0.0, 3.539, 21.166], [-3.067, 8.826, 21.285], [-0.013, 8.822, 21.338], [3.066, 8.837, 21.258], [-1.545, 0.879, 21.22], [4.579, 6.185, 21.274], [-6.131, 7.074, 20.18], [-3.064, 7.083, 20.164], [0.008, 7.077, 20.197], [3.056, 7.067, 20.182], [-7.661, 4.414, 20.255], [-4.609, 4.424, 20.18], [-1.533, 4.415, 20.134], [1.54, 4.41, 20.162], [-1.529, 9.723, 20.267], [-6.137, 1.766, 20.245], [-3.076, 1.756, 20.157], [0.002, 1.75, 20.203], [6.118, 7.063, 20.191], [-4.598, 7.965, 18.885], [-1.525, 7.977, 18.895], [1.522, 7.964, 18.901], [4.584, 7.944, 18.882], [-6.142, 5.297, 18.894], [-3.074, 5.31, 18.852], [0.01, 5.308, 18.86], [3.064, 5.3, 18.886], [-7.665, 2.649, 18.936], [-4.62, 2.645, 18.883], [-1.529, 2.634, 18.856], [1.542, 2.63, 18.897], [-3.05, 10.597, 18.907], [3.057, 3.529, 17.591], [-4.604, 6.186, 17.585], [-1.532, 6.193, 17.586], [1.531, 6.19, 17.585], [-9.185, 3.527, 17.606], [-6.136, 3.531, 17.602], [-3.071, 3.529, 17.585], [0.003, 3.528, 17.586], [-3.062, 8.839, 17.594], [-0.002, 8.843, 17.604], [3.054, 8.835, 17.59], [-1.53, 0.873, 17.587], [4.588, 6.184, 17.581], [-6.129, 7.068, 16.484], [-3.065, 7.075, 16.486], [-0.003, 7.076, 16.488], [3.056, 7.072, 16.484], [-7.659, 4.413, 16.497], [-4.602, 4.417, 16.486], [-1.534, 4.418, 16.481], [1.53, 4.416, 16.486], [-1.531, 9.723, 16.498], [-6.132, 1.769, 16.496], [-3.068, 1.764, 16.485], [0.001, 1.762, 16.49], [6.123, 7.07, 16.486], [-4.594, 7.953, 14.454], [-1.531, 7.963, 14.457], [1.524, 7.963, 14.456], [4.592, 7.953, 14.454], [-6.134, 5.294, 14.456], [-3.068, 5.302, 14.455], [-0.0, 5.307, 14.455], [3.057, 5.302, 14.454], [-7.659, 2.65, 14.458], [-4.602, 2.648, 14.456], [-1.529, 2.645, 14.456], [1.532, 2.644, 14.456], [0.008, -0.003, 14.456], [-6.123, 7.07, 12.421], [-3.062, 7.07, 12.421], [0.0, 7.07, 12.421], [3.062, 7.07, 12.421], [-7.654, 4.419, 12.421], [-4.592, 4.419, 12.421], [-1.531, 4.419, 12.421], [1.531, 4.419, 12.421], [-1.531, 9.722, 12.421], [-6.123, 1.768, 12.421], [-3.062, 1.768, 12.421], [0.0, 1.768, 12.421], [6.123, 7.07, 12.421], [3.061, 3.535, 11.312], [-4.592, 6.186, 11.312], [-1.531, 6.186, 11.312], [1.531, 6.186, 11.312], [-9.185, 3.535, 11.312], [-6.123, 3.535, 11.312], [-3.062, 3.535, 11.312], [-0.0, 3.535, 11.312], [-3.062, 8.838, 11.312], [-0.0, 8.838, 11.312], [3.061, 8.838, 11.312], [-1.531, 0.884, 11.312], [4.592, 6.186, 11.312], [-4.592, 7.954, 10.032], [-1.531, 7.954, 10.032], [1.531, 7.954, 10.032], [4.592, 7.954, 10.032], [-6.123, 5.303, 10.032], [-3.061, 5.303, 10.032], [0.0, 5.303, 10.032], [3.062, 5.303, 10.032], [-7.654, 2.651, 10.032], [-4.592, 2.651, 10.032], [-1.531, 2.651, 10.032], [1.531, 2.651, 10.032], [-10.715, 2.651, 10.032], [-6.123, 7.07, 8.748], [-3.062, 7.07, 8.748], [-0.0, 7.07, 8.748], [3.062, 7.07, 8.748], [-7.654, 4.419, 8.748], [-4.592, 4.419, 8.748], [-1.531, 4.419, 8.748], [1.531, 4.419, 8.748], [-1.531, 9.721, 8.748], [-6.123, 1.767, 8.748], [-3.062, 1.767, 8.748], [-0.0, 1.767, 8.748], [6.123, 7.07, 8.748], [3.061, 3.535, 7.644], [-4.593, 6.186, 7.644], [-1.531, 6.186, 7.644], [1.53, 6.186, 7.644], [-9.185, 3.535, 7.644], [-6.123, 3.535, 7.644], [-3.062, 3.535, 7.644], [-0.0, 3.535, 7.644], [-3.062, 8.838, 7.644], [-0.0, 8.838, 7.644], [3.061, 8.838, 7.644], [-1.531, 0.884, 7.644], [4.592, 6.186, 7.644], [-4.594, 7.952, 5.5], [-1.532, 7.952, 5.5], [1.529, 7.952, 5.5], [4.591, 7.952, 5.5], [-6.125, 5.301, 5.5], [-3.063, 5.301, 5.5], [-0.002, 5.301, 5.5], [3.06, 5.301, 5.5], [-7.655, 2.65, 5.5], [-4.594, 2.65, 5.5], [-1.532, 2.65, 5.5], [1.529, 2.65, 5.5], [7.652, 7.952, 5.5], [-1.637, 7.072, 23.699], [0.155, 10.678, 23.677], [-3.947, 10.337, 23.668], [-8.17, 9.949, 23.652], [1.847, 14.471, 23.672], [-2.102, 14.113, 23.699], [4.267, 10.998, 23.765], [-3.811, 7.962, 25.386], [-2.0, 11.72, 25.347], [-6.194, 11.296, 25.412], [0.381, 8.31, 25.367], [-0.244, 15.517, 25.429], [6.3, 12.487, 25.343], [2.12, 12.088, 25.385], [0.59, 5.908, 27.67], [2.339, 9.696, 27.67], [-1.816, 9.317, 27.67], [-5.971, 8.938, 27.67], [4.088, 13.483, 27.67], [-0.066, 13.105, 27.67], [-4.221, 12.726, 27.67], [-1.597, 6.918, 29.18], [0.152, 10.706, 29.18], [-4.003, 10.327, 29.18], [-8.158, 9.948, 29.18], [1.902, 14.494, 29.18], [-2.253, 14.115, 29.18], [4.307, 11.085, 29.18], [-3.784, 7.928, 31.451], [-2.034, 11.716, 31.451], [-6.189, 11.337, 31.451], [0.371, 8.307, 31.451], [-0.285, 15.504, 31.451], [6.275, 12.473, 31.451], [2.12, 12.095, 31.451], [0.59, 5.908, 32.962], [2.339, 9.696, 32.962], [-1.816, 9.317, 32.962], [-5.971, 8.938, 32.962], [4.088, 13.483, 32.962], [-0.066, 13.105, 32.962], [-4.221, 12.726, 32.962]]}, "structure_relaxed_by_DFT": {"cell_angstrom": [[7.654, 7.954, 0.0], [-10.715, 2.651, 0.0], [0.0, 0.0, 38.462]], "elements": ["Ti", "Ti", "Ti", "Ti", "Ti", "Ti", "Ti", "Ti", "Ti", "Ti", "Ti", "Ti", "Ti", "C", "C", "C", "C", "C", "C", "C", "C", "C", "C", "C", "C", "C", "Ti", "Ti", "Ti", "Ti", "Ti", "Ti", "Ti", "Ti", "Ti", "Ti", "Ti", "Ti", "Ti", "C", "C", "C", "C", "C", "C", "C", "C", "C", "C", "C", "C", "C", "Ti", "Ti", "Ti", "Ti", "Ti", "Ti", "Ti", "Ti", "Ti", "Ti", "Ti", "Ti", "Ti", "Si", "Si", "Si", "Si", "Si", "Si", "Si", "Si", "Si", "Si", "Si", "Si", "Si", "Ti", "Ti", "Ti", "Ti", "Ti", "Ti", "Ti", "Ti", "Ti", "Ti", "Ti", "Ti", "Ti", "C", "C", "C", "C", "C", "C", "C", "C", "C", "C", "C", "C", "C", "Ti", "Ti", "Ti", "Ti", "Ti", "Ti", "Ti", "Ti", "Ti", "Ti", "Ti", "Ti", "Ti", "C", "C", "C", "C", "C", "C", "C", "C", "C", "C", "C", "C", "C", "Ti", "Ti", "Ti", "Ti", "Ti", "Ti", "Ti", "Ti", "Ti", "Ti", "Ti", "Ti", "Ti", "Si", "Si", "Si", "Si", "Si", "Si", "Si", "Si", "Si", "Si", "Si", "Si", "Si", "Sb", "Sb", "Sb", "Sb", "Sb", "Sb", "Sb", "Sb", "Sb", "Sb", "Sb", "Sb", "Sb", "Sb", "Sb", "Sb", "Sb", "Sb", "Sb", "Sb", "Sb", "Sb", "Sb", "Sb", "Sb", "Sb", "Sb", "Sb", "Sb", "Sb", "Sb", "Sb", "Sb", "Sb", "Sb", "Sb", "Sb", "Sb", "Sb", "Sb", "Sb", "Sb"], "positions_angstrom": [[3.062, 3.542, 21.245], [-4.587, 6.197, 21.172], [-1.535, 6.182, 21.137], [1.532, 6.165, 21.206], [-9.194, 3.54, 21.29], [-6.111, 3.538, 21.247], [-3.064, 3.53, 21.12], [0.001, 3.536, 21.143], [-3.065, 8.83, 21.25], [-0.005, 8.826, 21.282], [3.063, 8.844, 21.224], [-1.551, 0.888, 21.188], [4.587, 6.189, 21.249], [-6.133, 7.078, 20.158], [-3.065, 7.083, 20.148], [0.013, 7.075, 20.172], [3.063, 7.069, 20.162], [-7.659, 4.42, 20.208], [-4.604, 4.426, 20.156], [-1.531, 4.416, 20.13], [1.544, 4.414, 20.146], [-1.532, 9.72, 20.217], [-6.13, 1.767, 20.198], [-3.074, 1.756, 20.139], [-0.001, 1.752, 20.175], [6.119, 7.061, 20.168], [-4.596, 7.961, 18.852], [-1.528, 7.972, 18.854], [1.527, 7.96, 18.864], [4.587, 7.947, 18.851], [-6.137, 5.298, 18.856], [-3.07, 5.309, 18.815], [0.008, 5.306, 18.825], [3.064, 5.302, 18.854], [-7.661, 2.649, 18.885], [-4.612, 2.645, 18.84], [-1.528, 2.639, 18.818], [1.541, 2.638, 18.856], [-3.052, 10.599, 18.868], [3.06, 3.533, 17.588], [-4.6, 6.188, 17.58], [-1.53, 6.191, 17.58], [1.533, 6.19, 17.582], [-9.185, 3.53, 17.602], [-6.132, 3.535, 17.596], [-3.068, 3.532, 17.576], [0.003, 3.531, 17.58], [-3.061, 8.839, 17.592], [0.0, 8.842, 17.6], [3.057, 8.836, 17.586], [-1.53, 0.877, 17.584], [4.59, 6.186, 17.582], [-6.126, 7.069, 16.483], [-3.062, 7.076, 16.48], [-0.0, 7.077, 16.484], [3.058, 7.071, 16.482], [-7.657, 4.412, 16.49], [-4.602, 4.417, 16.479], [-1.531, 4.418, 16.475], [1.532, 4.416, 16.483], [-1.529, 9.724, 16.491], [-6.131, 1.768, 16.49], [-3.066, 1.763, 16.48], [0.005, 1.76, 16.483], [6.125, 7.07, 16.485], [-4.587, 7.957, 14.443], [-1.53, 7.963, 14.444], [1.526, 7.963, 14.444], [4.593, 7.956, 14.442], [-6.136, 5.3, 14.444], [-3.063, 5.302, 14.442], [0.0, 5.304, 14.442], [3.059, 5.295, 14.442], [-7.656, 2.648, 14.445], [-4.598, 2.648, 14.443], [-1.53, 2.648, 14.442], [1.538, 2.65, 14.444], [0.004, -0.007, 14.444], [-6.123, 7.07, 12.421], [-3.062, 7.07, 12.421], [0.0, 7.07, 12.421], [3.062, 7.07, 12.421], [-7.654, 4.419, 12.421], [-4.592, 4.419, 12.421], [-1.531, 4.419, 12.421], [1.531, 4.419, 12.421], [-1.531, 9.722, 12.421], [-6.123, 1.768, 12.421], [-3.062, 1.768, 12.421], [0.0, 1.768, 12.421], [6.123, 7.07, 12.421], [3.061, 3.535, 11.312], [-4.592, 6.186, 11.312], [-1.531, 6.186, 11.312], [1.531, 6.186, 11.312], [-9.185, 3.535, 11.312], [-6.123, 3.535, 11.312], [-3.062, 3.535, 11.312], [-0.0, 3.535, 11.312], [-3.062, 8.838, 11.312], [-0.0, 8.838, 11.312], [3.061, 8.838, 11.312], [-1.531, 0.884, 11.312], [4.592, 6.186, 11.312], [-4.592, 7.954, 10.032], [-1.531, 7.954, 10.032], [1.531, 7.954, 10.032], [4.592, 7.954, 10.032], [-6.123, 5.303, 10.032], [-3.061, 5.303, 10.032], [0.0, 5.303, 10.032], [3.062, 5.303, 10.032], [-7.654, 2.651, 10.032], [-4.592, 2.651, 10.032], [-1.531, 2.651, 10.032], [1.531, 2.651, 10.032], [-10.715, 2.651, 10.032], [-6.123, 7.07, 8.748], [-3.062, 7.07, 8.748], [0.0, 7.07, 8.748], [3.062, 7.07, 8.748], [-7.654, 4.419, 8.748], [-4.592, 4.419, 8.748], [-1.531, 4.419, 8.748], [1.531, 4.419, 8.748], [-1.531, 9.721, 8.748], [-6.123, 1.767, 8.748], [-3.062, 1.767, 8.748], [0.0, 1.767, 8.748], [6.123, 7.07, 8.748], [3.061, 3.535, 7.644], [-4.593, 6.186, 7.644], [-1.531, 6.186, 7.644], [1.53, 6.186, 7.644], [-9.185, 3.535, 7.644], [-6.123, 3.535, 7.644], [-3.062, 3.535, 7.644], [-0.0, 3.535, 7.644], [-3.062, 8.838, 7.644], [-0.0, 8.838, 7.644], [3.061, 8.838, 7.644], [-1.531, 0.884, 7.644], [4.592, 6.186, 7.644], [-4.594, 7.952, 5.5], [-1.532, 7.952, 5.5], [1.529, 7.952, 5.5], [4.591, 7.952, 5.5], [-6.125, 5.301, 5.5], [-3.063, 5.301, 5.5], [-0.002, 5.301, 5.5], [3.06, 5.301, 5.5], [-7.655, 2.65, 5.5], [-4.594, 2.65, 5.5], [-1.532, 2.65, 5.5], [1.529, 2.65, 5.5], [7.652, 7.952, 5.5], [-1.593, 6.968, 23.68], [0.153, 10.689, 23.574], [-3.929, 10.366, 23.612], [-8.143, 9.959, 23.602], [1.9, 14.472, 23.625], [-2.213, 14.111, 23.675], [4.314, 11.086, 23.728], [-3.763, 7.986, 25.32], [-1.98, 11.725, 25.328], [-6.184, 11.359, 25.353], [0.369, 8.317, 25.314], [-0.252, 15.485, 25.302], [6.284, 12.485, 25.443], [2.126, 12.072, 25.356], [0.602, 5.914, 27.634], [2.351, 9.702, 27.634], [-1.804, 9.323, 27.634], [-5.959, 8.945, 27.634], [4.1, 13.49, 27.634], [-0.054, 13.111, 27.634], [-4.209, 12.732, 27.634], [-1.585, 6.925, 29.144], [0.164, 10.712, 29.144], [-3.991, 10.333, 29.144], [-8.146, 9.955, 29.144], [1.914, 14.5, 29.144], [-2.241, 14.121, 29.144], [4.319, 11.091, 29.144], [-3.772, 7.935, 31.415], [-2.023, 11.722, 31.415], [-6.178, 11.344, 31.415], [0.383, 8.313, 31.415], [-0.273, 15.51, 31.415], [6.287, 12.48, 31.415], [2.132, 12.101, 31.415], [0.602, 5.914, 32.925], [2.351, 9.702, 32.925], [-1.804, 9.323, 32.925], [-5.959, 8.945, 32.925], [4.1, 13.49, 32.925], [-0.054, 13.111, 32.925], [-4.209, 12.732, 32.925]]}, "work_of_adhesion_is_capped": "The calculated work to part is larger than the metal's own work of cohesion, so the work of adhesion is the latter. The work to part is the interface's, and a margin of under about 0.1 J/m² doesn't settle which would break first.", "notes_on_the_results": {"known_limit": "The work to part is the strained film's, while the metal's surface energy is the unstrained one. The contact angle, the cap on the work of adhesion and any interface energy therefore mix the two, and may be biased where the strain changes the film's area by over 5%, as it does in this cell. The size of that bias wasn't calculated. "}, "run_times": ["search of a film's placings with PET-MAD (198 atoms): 70 s on 16 vCPUs (AMD EPYC).", "r²SCAN+rVV10 relaxation of a slab (198 atoms): 418 s on 60 vCPUs (Intel Xeon).", "r²SCAN+rVV10 relaxation of a slab, 4 runs (42 to 156 atoms): 33 to 1,346 s each on 16 vCPUs (AMD EPYC, Intel Xeon)."]}